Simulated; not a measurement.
{"formula": "VBO3", "space_group": "R-3c", "property": "the gap and the moments in HISS, a hybrid with two range separations", "method": {"name": "a middle-range hybrid, starting from the crystal as relaxed in r²SCAN+U (U = 1 eV on V)", "program": "dft", "run_in": "HISS", "in_general": "HISS has exact exchange only at middle range (Lucero et al., 2012). Spin–orbit coupling and zero-point motion are left out. Allowing for those, in our tests it usually beat HSE06 in main-group semiconductors above 1.5 eV (tetrahedral ones mostly within 0.3), copper and silver halides, and wide-gap ionic crystals, though there it stays too narrow. Narrower gaps were too wide, and transition-metal oxides' by up to 3 eV. The DFT code gives the levels and the moments, and our own scripts find the band edges among them.", "caveats": ["The authors of HISS fitted its three parameters partly to the band gaps of a small set of solids, and this crystal may have been among them."]}, "notes": ["The DFT code calculated the crystal as relaxed in r²SCAN+U, with no atom moved and in its magnetic order, in HISS, which has exact exchange only at middle range, on PBE: at most 36%, where two electrons are 0.8 Å apart, and none where they meet or are far apart."], "structure": {"cell": {"a": 4.628, "c": 14.55}, "sites": [["V", "6b", 0, 0, 0], ["B", "6a", 0, 0, 0.25], ["O", "18e", 0.2976, 0, 0.25]], "relaxed_in": "r²SCAN+U (U = 1 eV on V)", "starting_structure": "a measured one from the Crystallography Open Database"}, "values": {"band_gap_by_HISS_in_eV": 4.37, "excess_of_the_least_direct_gap_over_the_band_gap_by_HISS_in_eV": 0.14}, "notes_on_the_results": {"notes": ["Band gap (HISS): 4.37 eV, indirect, from a point near k = (0, 0.28, 0.75) to Γ. Both edges belong to the majority spin. The least direct gap within one spin is 4.51 eV, at a point near k = (0, 0.17, 0.33). r²SCAN+U's own gap is 1.13 eV, and its least direct gap within one spin is 1.21 eV. Here k is in the reciprocal axes of the conventional cell.", "Moments in HISS: V 1.61 (1.61 before) μB, with a net moment of 2.00 μB per formula unit."]}, "run_times": {"this_calculation": ["HISS single point with band energies (10 atoms, 108 k-points, bands at 3 k-points, spin-polarised): 61 s on 16 vCPUs (AMD EPYC)."]}}